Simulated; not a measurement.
{"step": "Si–Si + NH₃ → Si–NH₂ + H–Si", "site": "one of the stack's own Si–Si bonds", "place": "1.6 Å into the Si₀.₅Ge₀.₅ from interface 1, strained Si₀.₅Ge₀.₅(001) under SiO₂", "stack": "SiO₂ on strained Si₀.₅Ge₀.₅(001)", "series": ["the reactions of one bond (at Si89–Si104, one of the stack's own Si–Si bonds) in a stack of SiO₂ on strained Si₀.₅Ge₀.₅(001), by the reagent"], "model": "The clean cell has 208 atoms and is 10.9 × 10.9 Å in the plane. It repeats 18 Å of Si₀.₅Ge₀.₅ and 12 Å of amorphous SiO₂, with no vacuum. In the plane the Si₀.₅Ge₀.₅ has r²SCAN's lattice constant of Si (a = 5.444 Å). The alloy is ordered, but its atoms that bond to the film's anions are all Si, and so are those that bear H. Its band edges are those of a 16-atom cell, which in r²SCAN lay within 0.06 eV (about 10% of the gap) of the mean of six random 64-atom ones. The film is one small, fully bonded network of about 2.2 g/cm³, which stands in for the glass. The channel's atoms with one, two and three bonds to O number 2, 5 and 2 at interface 1, and 2, 5 and 0 at interface 2. The cell has the bonds of a model of SiO₂ on Si(001). That is one of 48 networks that were annealed by switching bonds under a model of springs, with six H atoms on chosen sorts of site. The learned potential PET-MAD relaxed the lowest, and r²SCAN chose among eight for a low energy, a clean gap, a small field in the channel and a usual density. The cell was aged until 47 anneals and pushes with PET-MAD proposed nothing that r²SCAN put 0.01 eV lower. r²SCAN then relaxed its atoms and its period. A real interface has many local structures, and this is only one. The disorder of so small a cell leaves a built-in field of about 0.5 V/nm in the film, in HSE06, which shifts its levels with depth.", "method": "Plane-wave PAW DFT in our DFT code, with waves that fade out about a cutoff of 510 eV and end at 561, the one k-point (¼, ¼, ¼) and 0.01 eV of Gaussian smearing. A model of springs sketched routes for this step, with its possible partners and the sides from which they meet. A learned potential followed those, and proposed 2 routes. The meta-GGA r²SCAN took a single point at each one's top, and relaxed the ends of each, with all atoms free in a fixed lattice. It ran a climbing-image nudged elastic band of five inner images on 1 of them. The screened hybrid HSE06 then relaxed that route's ends and band again. The values in the double range-separated hybrid HISS are single points on HSE06's structures. The values in r²SCAN+rVV10 and the GGA RPBE are single points on r²SCAN's structures. The periodic images of each stage's fitted dipole are removed by this study's own model of layered dielectrics. Every functional's start, top and end were solved with a search for lower electronic states. This is one step at one site of one model, and another mechanism can be lower. The energies have no vibrations, tunnelling or temperature.", "known_errors": "Against 10 measured activation energies of H₂'s reaction with dangling bonds and of the H's loss, with zero-point terms, HSE06 was 0.35 eV off on average (16% of their size). That missed our marks, but beat predicting no change between like cases. The others' mean misses were: HISS 0.36 eV (17%), r²SCAN 0.39 eV (18%). At the Si and Ge of a channel, its barriers counted from H₂ in the gas were on average 0.33 eV too low (21%), and its energies to free an H atom 0.48 eV too high (18%). Some of the measured barriers count from H₂ dissolved in the oxide, which could move that first error by 0.1 eV (6%) either way. Those are all in Si, SiGe, SiC or SiO₂, and no other material's, passivant's or step's energy was checked. In 162 cases drawn at random, a wider search from another seed found a top over 0.1 eV lower in r²SCAN for 11, by up to 1.05 eV (65% of its barrier). In 124 cases, VASP's r²SCAN barrier on the same structures differed by 0.01 eV on average (0.9%).", "notes": ["In HSE06 the step between the relaxed ends differs from its name, as Si134–N209 also breaks.", "In HSE06 and r²SCAN the program warned that an end may lie above its minimum, which would make the barrier from it too low.", "The two paths differ in whether Si134–N209 changes, so some of the functionals' spread may come from that.", "HSE06's start relaxed to another structure than r²SCAN's, with an atom over 0.7 Å away, so their reaction energies and the barriers from there can't be compared."], "conventions": "The reaction energy is the end's less the start's. Each is this route's own local minimum, with the reactants or the products side by side, and their lowest form can lie well under it. Atoms keep their numbers in the clean stack, but for added ones and the site's own H, which follow those, and z runs across the layers. Each near atom is given in one periodic image, so a bond may cross the cell's edge. An IAO charge is an atom's charge in our DFT code's intrinsic atomic orbitals.", "bonds_in_HSE06": {"broken": ["Si89–Si104", "Si134–N209", "N209–H212"], "formed": ["Si89–H212", "Si104–N209"]}, "barrier_eV": {"HSE06": 2.66, "HISS": 2.79, "r²SCAN": 2.43, "r²SCAN+rVV10": 2.41, "RPBE": 2.43}, "reverse_barrier_eV": {"HSE06": 1.69, "HISS": 1.91, "r²SCAN": 1.72, "r²SCAN+rVV10": 1.7, "RPBE": 1.53}, "reaction_energy_eV": {"HSE06": 0.97, "HISS": 0.89, "r²SCAN": 0.71, "r²SCAN+rVV10": 0.71, "RPBE": 0.91}, "eV over the neutral site alone and NH₃ in the gas": {"start": {"HSE06": 0.38, "HISS": 0.36, "r²SCAN": 0.33, "r²SCAN+rVV10": 0.08, "RPBE": 1.05}, "top": {"HSE06": 3.04, "HISS": 3.15, "r²SCAN": 2.76, "r²SCAN+rVV10": 2.49, "RPBE": 3.49}, "end": {"HSE06": 1.35, "HISS": 1.25, "r²SCAN": 1.05, "r²SCAN+rVV10": 0.79, "RPBE": 1.96}}, "agreement_of_the_functionals": "The hybrids' path and the others' join different structures, so their values can't be compared.", "paths": {"HSE06": {"distance_along_it_angstrom": [0.0, 1.42, 3.77, 5.6, 8.96, 11.68, 13.5], "uncorrected_energy_eV": [0.0, 0.2, 0.23, 0.37, 1.02, 2.66, 0.96], "lengths_angstrom": {"Si89–Si104": [2.32, 2.33, 2.32, 2.33, 2.35, 3.24, 3.22], "Si89–H212": [4.6, 4.58, 4.93, 3.74, 2.84, 1.7, 1.49], "Si104–N209": [5.02, 4.92, 4.77, 4.15, 2.51, 1.78, 1.71], "Si134–N209": [2.02, 2.84, 3.05, 3.13, 3.56, 3.92, 3.99], "N209–H212": [1.01, 1.01, 1.0, 1.01, 1.01, 1.25, 2.39]}}, "r²SCAN": {"distance_along_it_angstrom": [0.0, 1.57, 2.52, 4.59, 7.74, 10.84, 12.67], "uncorrected_energy_eV": [0.0, 0.1, 0.06, 0.11, 0.66, 2.43, 0.71], "lengths_angstrom": {"Si89–Si104": [2.33, 2.33, 2.33, 2.33, 2.35, 3.24, 3.22], "Si89–H212": [4.8, 5.22, 4.89, 3.54, 2.89, 1.71, 1.49], "Si104–N209": [4.83, 4.64, 4.7, 4.23, 2.91, 1.79, 1.71], "N209–H212": [1.01, 1.01, 1.01, 1.01, 1.01, 1.24, 2.38]}}}, "hydrogen's_vibrations_in_r²SCAN": {"moving_atoms_with_all_others_held": ["H212"], "harmonic_modes_per_cm": {"start": [694, 1227, 3492], "top": ["1001i", 1301, 1436], "end": [676, 915, 2105]}, "zero_point_energy_to_add_eV": {"barrier": {"H": -0.166, "D": -0.117}, "reverse_barrier": {"H": -0.06, "D": -0.042}, "reaction_energy": {"H": -0.106, "D": -0.075}}}, "rates": {"about": "Estimates as (kT/h) exp(−barrier/kT), with any zero-point term above, and with no entropy or tunnelling. They are for atoms that already lie as at that end, so the supply of a reactant isn't in them. A barrier under 0.15 eV has none, nor has a path with no top between its ends, or an end that is held or that lies over a dip. The isotope ratio is from the harmonic partition functions of the modes above. An error of 0.1 eV is a factor of 18 at 125 °C, and of 6 at 400 °C.", "forward at 125 °C": {"log10_per_second": {"HSE06": -18.7, "HISS": -20.3, "r²SCAN": -15.7, "r²SCAN+rVV10": -15.5, "RPBE": -15.7}, "rate_over_that_with_D_for_every_moving_H": 4.5}, "forward at 400 °C": {"log10_per_second": {"HSE06": -5.5, "HISS": -6.5, "r²SCAN": -3.8, "r²SCAN+rVV10": -3.7, "RPBE": -3.8}, "rate_over_that_with_D_for_every_moving_H": 2.6}, "reverse at 125 °C": {"log10_per_second": {"HSE06": -7.7, "HISS": -10.5, "r²SCAN": -8.1, "r²SCAN+rVV10": -7.8, "RPBE": -5.7}, "rate_over_that_with_D_for_every_moving_H": 1.9}, "reverse at 400 °C": {"log10_per_second": {"HSE06": 0.9, "HISS": -0.7, "r²SCAN": 0.7, "r²SCAN+rVV10": 0.9, "RPBE": 2.1}, "rate_over_that_with_D_for_every_moving_H": 1.6}}, "electrons_in_HSE06": {"gap of Si₀.₅Ge₀.₅, eV": 0.74, "start": {"iao_charges": {"N209": -0.73, "H210": 0.34, "H211": 0.32, "H212": 0.32, "Si89": 0.49, "Si104": 1.03}}, "top": {"iao_charges": {"N209": -0.8, "H210": 0.32, "H211": 0.31, "H212": 0.17, "Si89": 0.26, "Si104": 1.34}, "localised orbitals over the valence edge of Si₀.₅Ge₀.₅": [{"eV": -0.21, "spin": "both", "filling": 1.0, "largest_shares": {"Si89": 0.22, "H212": 0.14, "Si83": 0.08, "N209": 0.07}}]}, "end": {"iao_charges": {"N209": -0.94, "H210": 0.29, "H211": 0.3, "H212": -0.17, "Si89": 0.69, "Si104": 1.33}}}, "ends_in_HSE06": {"start": [{"atom": "N209", "bonds_angstrom": {"H211": 1.011, "H212": 1.014, "H210": 1.014, "Si134": 2.022}, "bond_angles_degrees": [106.7, 108.9, 108.9, 109.4, 110.1, 112.7]}, {"atom": "H210", "bonds_angstrom": {"N209": 1.014}}, {"atom": "H211", "bonds_angstrom": {"N209": 1.011}}, {"atom": "H212", "bonds_angstrom": {"N209": 1.014}}, {"atom": "Si89", "bonds_angstrom": {"O107": 1.636, "Si83": 2.307, "Si104": 2.324, "Ge86": 2.368}, "bond_angles_degrees": [103.1, 104.6, 105.4, 110.5, 110.7, 121.6]}, {"atom": "Si104", "bonds_angstrom": {"O196": 1.632, "O144": 1.652, "Si96": 2.295, "Si89": 2.324}, "bond_angles_degrees": [105.8, 106.6, 107.6, 107.9, 110.8, 118.0]}], "end": [{"atom": "N209", "bonds_angstrom": {"H210": 1.002, "H211": 1.009, "Si104": 1.711}, "bond_angles_degrees": [106.2, 114.9, 124.2]}, {"atom": "H210", "bonds_angstrom": {"N209": 1.002}}, {"atom": "H211", "bonds_angstrom": {"N209": 1.009}}, {"atom": "H212", "bonds_angstrom": {"Si89": 1.49}}, {"atom": "Si89", "bonds_angstrom": {"H212": 1.49, "O107": 1.63, "Si83": 2.283, "Ge86": 2.29}, "bond_angles_degrees": [98.0, 103.9, 107.1, 108.7, 110.2, 127.6]}, {"atom": "Si104", "bonds_angstrom": {"O196": 1.666, "O144": 1.67, "N209": 1.711, "Si96": 2.331}, "bond_angles_degrees": [93.5, 100.6, 104.0, 112.2, 119.3, 124.7]}]}, "near_atoms_in_HSE06_angstrom": {"start": {"H212": [1.9, 0.24, 3.19], "N209": [1.96, -0.23, 4.08], "Si89": [-0.1, 0.99, -0.88], "H210": [2.63, 0.28, 4.64], "H211": [2.27, -1.18, 3.94], "Si104": [-1.62, 0.01, 0.57], "O107": [0.92, 1.98, -0.07], "Si83": [1.33, -0.27, -2.18], "Si96": [-2.8, -1.51, -0.69], "O144": [-2.62, 1.2, 1.14], "Si92": [2.66, -1.56, -0.76], "O196": [-1.03, -0.81, 1.86], "O190": [0.98, -2.51, 1.99], "O197": [0.19, 2.46, 2.38], "Si97": [0.65, 3.17, 1.0], "H106": [2.96, 0.82, 1.3], "Si99": [1.68, -3.15, 0.66], "Ge86": [-1.41, 2.42, -2.24], "Si131": [-0.43, -2.07, 2.68], "Si100": [3.87, -0.15, 0.63], "Si101": [-3.72, 2.32, 0.66], "Si87": [-4.12, -0.19, -2.09], "O192": [0.5, 1.49, 4.77], "Si138": [-0.17, 2.69, 3.95], "O204": [-0.13, -1.57, 4.16], "Si78": [-2.79, 1.07, -3.57], "Si134": [0.15, -0.13, 4.99], "O200": [4.72, -2.17, 3.37], "O183": [3.08, -2.39, 5.37], "O145": [0.72, -0.5, 6.47], "O172": [4.54, 1.93, 4.59], "Si117": [4.61, -2.04, 4.98], "Si135": [-5.28, 0.72, 4.51], "O206": [4.96, -0.5, 5.37]}, "top, those over 0.1 Å from the start": {"H212": [0.0, 0.0, 0.0], "N209": [0.07, -0.01, 1.25], "Si89": [-0.09, 1.13, -1.27], "H210": [0.43, 0.91, 1.46], "H211": [0.63, -0.72, 1.7], "Si104": [-1.7, -0.24, 1.19], "O107": [0.71, 2.17, -0.23], "Si83": [1.5, -0.13, -2.3], "Si96": [-2.6, -1.44, -0.56], "O144": [-2.53, 1.16, 1.37], "O196": [-1.71, -1.28, 2.47], "O190": [0.72, -2.59, 1.97], "O197": [0.23, 2.54, 2.33], "Si97": [0.6, 3.28, 0.92], "H106": [3.09, 0.81, 1.38], "Ge86": [-1.42, 2.58, -2.43], "Si131": [-0.57, -2.37, 2.96], "Si101": [-3.63, 2.24, 0.74], "Si87": [-3.96, -0.16, -2.03], "O192": [0.53, 0.94, 4.36], "Si138": [-0.11, 2.37, 3.9], "O204": [0.04, -1.74, 4.32], "Si134": [-0.08, -0.35, 5.15], "O200": [4.67, -2.27, 3.34], "O183": [2.9, -2.53, 5.23], "Si117": [4.43, -2.13, 4.94], "Si135": [-5.37, 0.6, 4.54], "O206": [4.8, -0.6, 5.35]}, "end, those over 0.1 Å from the start": {"H212": [-1.08, 0.38, -0.78], "N209": [0.2, -0.09, 1.18], "Si89": [-0.03, 1.26, -1.38], "H210": [0.73, 0.64, 0.76], "H211": [0.58, -0.21, 2.11], "Si104": [-1.5, -0.23, 1.07], "O107": [0.7, 2.13, -0.21], "Si83": [1.48, -0.2, -2.26], "Si96": [-2.62, -1.49, -0.54], "O144": [-2.45, 1.13, 1.26], "Si92": [2.64, -1.5, -0.68], "O196": [-1.6, -1.25, 2.39], "O190": [0.8, -2.71, 2.05], "O197": [0.21, 2.56, 2.35], "Si97": [0.59, 3.26, 0.95], "H106": [3.12, 0.86, 1.38], "Ge86": [-1.43, 2.69, -2.51], "Si131": [-0.52, -2.37, 2.93], "Si101": [-3.57, 2.22, 0.72], "Si87": [-3.95, -0.18, -2.02], "O192": [0.52, 0.92, 4.36], "Si138": [-0.13, 2.35, 3.91], "O204": [0.04, -1.76, 4.32], "Si134": [-0.09, -0.37, 5.15], "O200": [4.66, -2.27, 3.33], "O183": [2.88, -2.55, 5.22], "O172": [4.49, 1.84, 4.61], "Si117": [4.42, -2.14, 4.93], "Si135": [-5.38, 0.59, 4.55], "O206": [4.78, -0.62, 5.35]}}, "run_times": ["r²SCAN relaxation in our DFT code (208 atoms): 57 s on 16 vCPUs (AMD EPYC).", "r²SCAN single point with a search for lower states in our DFT code, 4 runs (208 to 212 atoms): 110 to 402 s each on 16 vCPUs (AMD EPYC, Intel Xeon, Intel Xeon 6975P-C).", "sketches of the reaction's routes from a model of springs: 5 s on 2 vCPUs (AMD EPYC).", "searches for saddles and their ends with a learned potential, and not DFT (212 atoms): 107 s on one shared H100.", "r²SCAN single point in our DFT code, 2 runs (212 atoms): 56 to 69 s each on 16 vCPUs (AMD EPYC 9755, Intel Xeon).", "r²SCAN relaxation of a reaction's end in our DFT code, 4 runs (212 atoms): 67 to 144 s each on 16 vCPUs (AMD EPYC, AMD EPYC 9755).", "r²SCAN elastic band in our DFT code (212 atoms): 3,121 s on 16 vCPUs (Intel Xeon).", "HSE06 relaxation in our DFT code (208 atoms): 292 s on 16 vCPUs (AMD EPYC).", "HSE06 single point with a search for lower states in our DFT code (208 atoms): 31 s on one H200.", "HSE06 relaxation of a reaction's end in our DFT code, 2 runs (212 atoms): 854 to 963 s each on 16 vCPUs (AMD EPYC, Intel Xeon).", "HSE06 elastic band in our DFT code (212 atoms): 3,077 s on 32 vCPUs (AMD EPYC).", "HSE06 single point with a search for lower states in our DFT code, 3 runs (212 atoms): 492 to 1,268 s each on 32 vCPUs (AMD EPYC, Intel Xeon).", "HISS single point with a search for lower states in our DFT code, 3 runs (212 atoms): 509 to 753 s each on 32 vCPUs (AMD EPYC).", "HISS single point with a search for lower states in our DFT code (208 atoms): 64 s on one H100.", "RPBE single point with a search for lower states in our DFT code, 4 runs (208 to 212 atoms): 84 to 271 s each on 16 vCPUs (AMD EPYC, Intel Xeon, Intel Xeon 6975P-C).", "r²SCAN+rVV10 single point with a search for lower states in our DFT code, 4 runs (208 to 212 atoms): 101 to 188 s each on 16 vCPUs (AMD EPYC, AMD EPYC 9755, Intel Xeon 6975P-C).", "r²SCAN displacements of hydrogen in our DFT code, 3 runs (212 atoms): 166 to 262 s each on 16 vCPUs (AMD EPYC 9755, Intel Xeon, Intel Xeon 6975P-C)."]}